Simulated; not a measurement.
{"formula": "Mn3Pd4Ag", "space_group": "Pmmm", "property": "orbital make-up of the electronic states", "method": {"name": "r²SCAN, with Löwdin's projections of the states", "program": "our DFT code", "known_error": "In our tests on 61 crystals, our DFT code and VASP agreed within 0.05 eV on a centre and 1 point on a share nine times in ten, but another choice of orbitals often changes a share by 10 to 60% of itself, and typically moves a centre by 0.1 eV, or by 0.3 for an early metal's d and 0.7 for a metal's p."}, "notes": ["Our DFT code projects the states on free atoms' orbitals, made orthogonal by Löwdin's method, and our own script averages over energy, so counts and shares are approximate.", "A shell's centre is the mean energy of the middle 80% of its filled states, over all its element's atoms, and its marks are the means around their 10% and 90% points. Its count includes its share of the bonds, so a formally empty shell has one too.", "Energies are from the Fermi level, and states are counted down to −12 eV. A shell may have gaps between its marks, so its centre is a mean and needn't be a level. Weight in a distant band can pull a mark far out, and the centre too.", "Densities of states are of both spins, and are converged to about 5%, except beside narrow peaks and in dips. Those at the Fermi level are averaged over about 0.1 eV, so beside a steep edge they take in its tail.", "The remaining notes are on the crystal's structure and ground state.", "r²SCAN can give a metal moments that are too large, or that the real one lacks, and can choose the wrong order.", "r²SCAN's large moments on Mn made several metals' volumes over 5% too large in our tests."], "caution": "Some of these results are doubtful; see the notes after them.", "values": {"filled_shells": {"Mn 3d": {"electrons_per_atom": 5.4, "centre_eV": -3.3, "lower_mark_eV": -4.9, "upper_mark_eV": -1.5}, "Pd 4d": {"electrons_per_atom": 9.4, "centre_eV": -2.94, "lower_mark_eV": -4.9, "upper_mark_eV": -1.3}, "Ag 4d": {"electrons_per_atom": 9.8, "centre_eV": -4.73, "lower_mark_eV": -5.7, "upper_mark_eV": -2.4}}, "states_at_the_fermi_level_per_eV_per_atom": 0.21, "mean_states_per_eV_per_atom_in_ranges_from_the_fermi_level": {"−1.5 to 0 eV": 0.71, "−0.3 to 0 eV": 0.25, "0 to 0.3 eV": 0.16, "0 to 1.5 eV": 0.39}, "shares_at_the_fermi_level_percent": {"Mn 3d": 23, "Pd 4d": 18, "Ag 4d": 2, "the rest": 56}, "states_at_the_fermi_level_per_eV_per_atom_of_its_element": {"Mn 3d": 0.13, "Pd 4d": 0.076, "Ag 4d": 0.038}}, "structure": {"cell": {"a": 3.635, "b": 4.08, "c": 8.144}, "sites": [["Mn", "1a", 0, 0, 0], ["Mn", "2r", 0, 0.5, 0.2509], ["Pd", "1f", 0.5, 0.5, 0], ["Pd", "1h", 0.5, 0.5, 0.5], ["Pd", "2s", 0.5, 0, 0.2415], ["Ag", "1c", 0, 0, 0.5]], "relaxed_in": "r²SCAN", "starting_structure": "a calculated one from the Alexandria database"}, "ground_state": {"method": "r²SCAN", "program": "our DFT code", "energy_above_hull_meV_per_atom": 12, "magnetic_order": "ferrimagnetic"}, "notes_on_the_results": {"notes": ["Within 1.5 eV of the Fermi level the density of states, per eV and atom and averaged over about 0.1 eV, is highest (1.33) at −1.05 eV. Within 1.5 eV of the Fermi level it is lowest (0.13) at +0.55 eV.", "The rest of the states lies in shells that aren't named, such as most elements' outer s, or in no orbital, as between the atoms. At the Fermi level it is so large that the named shells are a poor description. Most metals' empty p shells aren't projected on, so their neighbours' counts and shares take in part of that weight."]}, "run_times": {"this_property": ["Our DFT code, r²SCAN single point with density of states (8 atoms, 450 k-points, 2,304-point k-mesh for the density of states, spin-polarised): 59 s on 16 vCPUs (AMD EPYC)."]}}